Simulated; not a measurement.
{"formula": "Cr3Pd12Ag", "space_group": "P4/mmm", "property": "electric field gradients and quadrupole couplings", "method": {"name": "r²SCAN", "program": "our DFT code", "known_error": "In our tests on 74 crystals, none a known magnet or with a U, 83 quadrupole couplings lay typically 10% from the measured ones, but small ones can be far off, and in four salts with nearly degenerate d orbitals Fe's Mössbauer splittings were mostly 1.6 to 3 times too large."}, "notes": ["The gradients are for atoms at rest. Vzz is the tensor's principal value of largest size. A coupling is the size of eQVzz/h, for the isotope's tabulated quadrupole moment Q (Stone, IAEA, INDC(NDS)-0833, 2021). A site's number counts its element's sites in the structure's order.", "The gradients are those of the magnetic state, whose order, uneven filling of the orbitals or slight distortion can give a site a gradient or an asymmetry that the structure's symmetry forbids. Where it makes a site's atoms differ, the largest is given. An NQR line leaves out the hyperfine field of that order, which would split it.", "The remaining notes are on the crystal's structure and ground state.", "r²SCAN puts the magnetic metals Cr, Fe and Co too low in energy beside many of their compounds, so one that has been made can seem unstable, most of all where that element is among its competing phases.", "r²SCAN can give a metal moments that are too large, or that the real one lacks, and can choose the wrong order."], "caution": "Some of these results are doubtful; see the notes after them.", "values": {"sites": {"Cr1": {"Vzz_1e21_V_per_m2": -0.43, "asymmetry": 0.0, "Vzz_axis": "along c", "isotope": "53Cr", "quadrupole_coupling_size_MHz": 1.56, "highest_NQR_line_MHz": 0.781}, "Cr2": {"Vzz_1e21_V_per_m2": 0.96, "asymmetry": 0.0, "Vzz_axis": "along c", "isotope": "53Cr", "quadrupole_coupling_size_MHz": 3.49, "highest_NQR_line_MHz": 1.75}, "Pd1": {"Vzz_1e21_V_per_m2": -3.6, "asymmetry": 0.0, "isotope": "105Pd", "quadrupole_coupling_size_MHz": 57.4, "highest_NQR_line_MHz": 17.2}, "Pd2": {"Vzz_1e21_V_per_m2": 1.87, "asymmetry": 0.0, "isotope": "105Pd", "quadrupole_coupling_size_MHz": 29.8, "highest_NQR_line_MHz": 8.95}, "Pd3": {"Vzz_1e21_V_per_m2": -3.13, "asymmetry": 0.0, "isotope": "105Pd", "quadrupole_coupling_size_MHz": 50.0, "highest_NQR_line_MHz": 15.0}, "Pd4": {"Vzz_1e21_V_per_m2": -3.79, "asymmetry": 0.24, "isotope": "105Pd", "quadrupole_coupling_size_MHz": 60.6, "highest_NQR_line_MHz": 18.0}, "Pd5": {"Vzz_1e21_V_per_m2": 1.47, "asymmetry": 0.96, "isotope": "105Pd", "quadrupole_coupling_size_MHz": 23.4, "highest_NQR_line_MHz": 6.24}, "Ag": {"Vzz_1e21_V_per_m2": 1.02, "asymmetry": 0.0}}}, "structure": {"cell": {"a": 3.91, "c": 15.615}, "sites": [["Cr", "1a", 0, 0, 0], ["Cr", "2g", 0, 0, 0.2485], ["Pd", "1c", 0.5, 0.5, 0], ["Pd", "1d", 0.5, 0.5, 0.5], ["Pd", "2h", 0.5, 0.5, 0.2469], ["Pd", "4i", 0, 0.5, 0.124], ["Pd", "4i", 0, 0.5, 0.3699], ["Ag", "1b", 0, 0, 0.5]], "relaxed_in": "r²SCAN", "starting_structure": "a calculated one from the Alexandria database"}, "ground_state": {"method": "r²SCAN", "program": "our DFT code", "energy_above_hull_meV_per_atom": 4, "magnetic_order": "antiferromagnetic"}, "notes_on_the_results": {"notes": ["At Cr1, a coarser mesh of k-points changes the gradient by 8%.", "At Cr2, a coarser mesh of k-points changes the gradient by 17%.", "By Löwdin's projections, Cr1's d orbitals hold 4.84 electrons, and dxy + dx²−y² − (dxz + dyz)/2 − dz² is −0.02, with z along the axis of Vzz; Cr2's d orbitals hold 4.83 electrons, and dxy + dx²−y² − (dxz + dyz)/2 − dz² is +0.05, with z along the axis of Vzz. These counts move charge from anions to cations, so they compare only between sites with like neighbours, and to about 0.03 electron. A positive imbalance makes Vzz more positive, but uneven p orbitals, which aren't counted, often outweigh it.", "The gradient at Pd1, Pd2, Pd3, Pd4 and Pd5 is what is left of large parts that cancel. In our repeats of gradients over 0.3 × 10²¹ V/m² that passed our other checks, our DFT code's and VASP's sizes differed by over a quarter at 3 of 36 sites of Pd and 12 of 55 of Pt.", "At Pd1, Pd2, Pd3, Pd4, Pd5 and Ag, a coarser mesh of k-points may change the gradient by up to a quarter, or by 0.04 × 10²¹ V/m² where it is small.", "Where the asymmetry is near 1, Vzz's sign and axis say little."]}, "run_times": {"this_property": ["Our DFT code, r²SCAN single point with electric field gradients, 2 runs (32 atoms, spin-polarised): 2.1 min (200 k-points) and 2.1 min (128 k-points) on 16 vCPUs (Intel Xeon).", "Our DFT code, r²SCAN single point (32 atoms, 324 k-points, spin-polarised): 3.0 min on 16 vCPUs (AMD EPYC).", "Together these used 1.9 vCPU-hours."]}}